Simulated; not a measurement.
{"formula": "RbCr3S5", "space_group": "C2/m", "property": "altermagnetism and spin splitting", "method": {"name": "r²SCAN", "program": "dft", "known_error": "Its classing of a given order agreed with a second analysis for all 137 antiferromagnets in our tests, so it is as sure as the calculated order and structure."}, "notes": ["These values belong to the calculated collinear order, which may well not be the real one, and another order would have others.", "The remaining notes are on the crystal's structure and ground state.", "r²SCAN can choose the wrong magnetic order, or give one to a crystal that really has none."], "caution": "The crystal's structure or ground state is in some doubt; see the notes after the results.", "structure": {"cell": {"a": 19.538, "b": 3.533, "c": 12.197, "beta": 123.03}, "sites": [["Rb", "4i", 0.246, 0, 0.3332], ["Cr", "2a", 0, 0, 0], ["Cr", "2c", 0, 0, 0.5], ["Cr", "4i", 0.3363, 0, 0.1112], ["Cr", "4i", 0.486, 0, 0.731], ["S", "4i", 0.0755, 0, 0.8936], ["S", "4i", 0.0912, 0, 0.4175], ["S", "4i", 0.2427, 0, 0.8836], ["S", "4i", 0.4207, 0, 0.8476], ["S", "4i", 0.425, 0, 0.3494]], "relaxed_in": "r²SCAN", "starting_structure": "a calculated one from the Materials Project"}, "values": {"is_altermagnet": false, "largest_spin_moment_within_a_sphere_μB": 2.77}, "ground_state": {"method": "r²SCAN", "program": "dft", "energy_above_hull_meV_per_atom": 0, "magnetic_order": "antiferromagnetic", "kind_of_order_is_decided_in_this_method": false}, "notes_on_the_results": {"notes": ["In the calculated order, spins are opposed in all of the Cr3–Cr4 pairs at 2.91 Å and in none of the Cr3–Cr3 pairs at 3.45 Å. An element's sites are numbered as they come in the structure. The real crystal's pattern can be another.", "It isn't an altermagnet, since a translation takes one spin's atoms to the other's, which makes the two spins' bands the same at every k-point. None of the orders that were searched is one.", "The remaining notes are on the crystal's structure and ground state.", "The magnetic order is undecided, since the lowest states are too close to rank with confidence.", "In its magnetic order, a distortion shifts atoms by up to 0.03 Å, which is averaged out in the structure that is given.", "Without a U, the gap in r²SCAN of a compound with moments on an open d shell can be several times too narrow."]}}